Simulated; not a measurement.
{"formula": "BaB2O4", "space_group": "R-3c", "property": "spin–orbit splittings at the band edges", "method": {"name": "r²SCAN with spin–orbit coupling", "program": "dft", "known_error": "In our tests on 11 semiconductors with no atom heavier than tellurium, r²SCAN's split-off energies were typically 5% under the measured ones (in Carrier and Wei, arXiv:cond-mat/0403409), while its gaps are usually too narrow, and its spin splittings have had only one test against measurement (Sakano et al., arXiv:1205.3005)."}, "notes": ["The bands, and so the gap, were made self-consistent with spin–orbit coupling, with no atom moved.", "The crystal has an inversion, which with time reversal keeps every level twofold, so no band's spins are split.", "Coordinates of k are in the reciprocal axes of the conventional cell.", "The remaining notes are on the crystal's structure and ground state.", "The gap in r²SCAN is typically 20 to 30% too narrow, by our tests."], "structure": {"cell": {"a": 7.247, "c": 39.43}, "sites": [["Ba", "6a", 0, 0, 0.25], ["Ba", "12c", 0, 0, 0.1506], ["B", "36f", 0.0346, 0.2115, 0.4621], ["O", "36f", 0.0099, 0.2705, 0.7974], ["O", "36f", 0.0332, 0.205, 0.5388]], "relaxed_in": "r²SCAN", "starting_structure": "a measured one from the Crystallography Open Database"}, "values": {"r²SCAN_gap_without_the_coupling_eV": 5.07, "r²SCAN_gap_with_the_coupling_eV": 5.07, "valence_top_at": "near k = (0.3, 0.33, 0.5)", "conduction_bottom_at": "Γ", "valence_spin_splitting_meV": 0, "valence_spin_splitting_coefficient_α_eV_Å": 0, "conduction_spin_splitting_meV": 0, "conduction_spin_splitting_coefficient_α_eV_Å": 0}, "measured": ["Measured on Ba3(B3O6)2 (β, R3c): band gap 6.24 eV (single crystal, 298 K, indirect, optical absorption edge).", "Measured on BaB2O4 (β, R3c): band gap 6.43 eV (single crystal, 298 K, direct).", "Measured on Ba(BO2)2 (R3c): optical gap 6.43 eV."], "ground_state": {"method": "r²SCAN", "program": "dft", "energy_above_hull_meV_per_atom": 0, "magnetic_order": "none"}, "notes_on_the_results": {"notes": ["Without the coupling, neither edge is a threefold level that lies clear of the other bands, so no split-off energy is given."]}, "run_times": {"this_property": ["r²SCAN+SOC single point with band energies (42 atoms, 25 k-points, with a search for the band edges): 27 min on 16 vCPUs (Intel Xeon)."]}}